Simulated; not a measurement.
{"formula": "BaSr2Pt", "space_group": "Cc", "property": "plasma frequency and Fermi velocity", "method": {"name": "r²SCAN", "program": "The DFT code and BoltzTraP2 26.3.1", "known_error": "In our tests on 28 metals, its plasma frequencies missed the measured ones by 13% in the median and were mostly too high, most of all in the magnets Fe and FeSn, at 1.7 and 2.6 times the measured."}, "notes": ["BoltzTraP2 interpolated the bands from 1233 irreducible k-points. The sums over the Fermi surface are at 300 K, without spin–orbit coupling. The plasma frequency is Drude's, unscreened. All electrons are taken to have one mean free path λ, which isn't calculated. Correlations that make electrons heavier are left out."], "structure": {"cell": {"a": 13.122, "b": 7.604, "c": 8.496, "beta": 121.55}, "sites": [["Ba", "4a", 0, 0.0799, 0], ["Sr", "4a", 0.1493, 0.4261, 0.4981], ["Sr", "4a", 0.3262, 0.1012, 0.9944], ["Pt", "4a", 0.0772, 0.2556, 0.7476]], "relaxed_in": "r²SCAN", "starting_structure": "a calculated one from the Alexandria database"}, "values": {"plasma_frequency_eV": 1.79, "rms_fermi_velocity_1e5_m_per_s": 2.79, "resistivity_times_mean_free_path_1e-16_ohm_m2": 46.5, "lowest_plasma_frequency_eV": 1.6, "highest_plasma_frequency_eV": 1.97, "resistivity_times_mean_free_path_along_best_axis_1e-16_ohm_m2": 40.5, "resistivity_times_mean_free_path_along_worst_axis_1e-16_ohm_m2": 57.3}, "ground_state": {"method": "r²SCAN", "program": "dft", "energy_above_hull_meV_per_atom": 16, "magnetic_order": "none"}, "notes_on_the_results": {"notes": ["The plasma frequency is 1.97 eV along b, 1.79 at 25° from the normal to the ab plane and 1.60 at 3° from [10−1], with a root mean square of 1.79. On their own k-mesh, these sums have 0.71 states per eV and atom at the Fermi level.", "The resistivity times λ is 40.5 × 10⁻¹⁶ Ω m² along b, 44.8 at 20° from the normal to the ab plane and 57.3 at 20° from a, with a harmonic mean of 46.5."]}, "run_times": {"this_property": ["r²SCAN single point with band energies, 7 runs (8 atoms, 135 k-points): from 16 s (bands at 60 k-points) to 68 s (bands at 1,233 k-points) on 16 vCPUs (AMD EPYC), summing to 3.5 min.", "BoltzTraP2, band interpolation and Boltzmann transport, 4 runs (8 atoms, 5 bands): from 2 s (60 irreducible k-points) to 7 s (1,233 irreducible k-points) on 4 vCPUs (AMD EPYC), summing to 15 s.", "Together these used 58 vCPU-minutes."]}}